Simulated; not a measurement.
{"formula": "Sr2In2O5", "space_group": "Ima2", "property": "Seebeck coefficient against doping and temperature", "of": {"carriers": "holes"}, "method": {"name": "Boltzmann equation at a constant relaxation time, on HSE06's bands with spin–orbit coupling, as our own script fitted them to its levels and r²SCAN's", "program": "The DFT code and BoltzTraP2 26.3.1"}, "notes": ["BoltzTraP2 interpolated the bands from 157 k-points that symmetry leaves distinct, and misses further points near the edges by about 1 meV.", "Each mass is that of one parabolic band with as many holes and the same conductivity or Seebeck coefficient.", "While one sign of carrier conducts, the coefficient depends on how the relaxation time changes with energy, and not on its length. The second set of values has scattering in proportion to the density of states, which in doped crystals missed measurements by more, nearly always falling short, and sometimes had the wrong sign.", "The highest power factor is sought among the dopings of 10¹⁷ to 10²¹ per cm³ that give the coefficient the carriers' own sign, and leave the Fermi level within 0.5 eV of the gap.", "Doping only moves the Fermi level in the static crystal's bands, which is crude at 10²¹ per cm³. Phonon drag and polarons are left out, and whether the crystal can be so doped or so heated isn't calculated.", "The remaining notes are on the crystal's structure and ground state.", "The gap of an oxide of Zn, Cd, In or tetravalent Sn in r²SCAN is often half the real one."], "caution": "Some of these results are doubtful; see the notes after them.", "structure": {"cell": {"a": 15.862, "b": 6.066, "c": 5.837}, "sites": [["Sr", "8c", 0.107, 0.025, 0], ["In", "4a", 0, 0, 0.4866], ["In", "4b", 0.25, 0.5634, 0.028], ["O", "4b", 0.25, 0.6178, 0.3858], ["O", "8c", 0.0161, 0.7442, 0.2403], ["O", "8c", 0.1385, 0.0782, 0.4436]], "relaxed_in": "r²SCAN", "starting_structure": "a measured one from the Crystallography Open Database"}, "values": {"net_doping_per_cm3": [1e+18, 1e+19, 1e+20, 1e+21], "seebeck_coefficient_microvolt_per_K": {"300 K": [530, 332, 136, 17], "600 K": [590, 391, 194, 34], "900 K": [624, 426, 228, 51]}, "seebeck_coefficient_with_scattering_by_density_of_states_microvolt_per_K": {"300 K": [524, 326, 132, 7], "600 K": [582, 383, 185, 17], "900 K": [612, 414, 215, 27]}, "seebeck_coefficient_by_axis_microvolt_per_K": {"a": {"300 K": [582, 388, 208, 93], "600 K": [737, 542, 350, 204], "900 K": [928, 737, 538, 321]}, "b": {"300 K": [529, 331, 135, 12], "600 K": [587, 388, 190, 28], "900 K": [619, 421, 222, 43]}, "c": {"300 K": [531, 333, 137, 19], "600 K": [592, 393, 196, 38], "900 K": [627, 429, 231, 55]}}, "conductivity_over_relaxation_time_1e18_per_ohm_m_s": {"300 K": [0.04, 0.4, 3.9, 30], "600 K": [0.038, 0.38, 3.8, 30], "900 K": [0.036, 0.36, 3.6, 29]}, "conductivity_over_relaxation_time_by_axis_1e18_per_ohm_m_s": {"a": {"300 K": [9.9e-07, 9.9e-06, 0.00012, 0.014], "600 K": [2e-06, 2e-05, 0.00025, 0.021], "900 K": [5.5e-06, 5.6e-05, 0.00067, 0.041]}, "b": {"300 K": [0.048, 0.48, 4.7, 32], "600 K": [0.045, 0.45, 4.4, 31], "900 K": [0.042, 0.42, 4.1, 30]}, "c": {"300 K": [0.071, 0.71, 7.0, 59], "600 K": [0.069, 0.69, 6.8, 58], "900 K": [0.067, 0.67, 6.6, 56]}}, "fermi_level_below_the_valence_band_top_eV": {"300 K": [-0.11, -0.05, 0.03, 0.35], "600 K": [-0.25, -0.13, 0.01, 0.34], "900 K": [-0.41, -0.23, -0.04, 0.34]}, "conductivity_mass_in_electron_masses": {"300 K": [0.71, 0.71, 0.72, 0.93], "600 K": [0.74, 0.74, 0.75, 0.95], "900 K": [0.77, 0.77, 0.79, 0.99]}, "seebeck_mass_in_electron_masses": {"300 K": [1.3, 1.3, 1.2, 0.56], "600 K": [1.1, 1.0, 0.98, 0.57], "900 K": [0.92, 0.91, 0.88, 0.57]}, "highest_power_factor_over_relaxation_time_1e10_W_per_m_K2_s": {"300 K": 7.5, "600 K": 14, "900 K": 20}, "doping_at_that_power_factor_per_cm3": {"300 K": 7e+19, "600 K": 1e+20, "900 K": 2e+20}, "seebeck_coefficient_at_that_power_factor_microvolt_per_K": {"300 K": 168, "600 K": 171, "900 K": 173}, "gap_of_these_bands_eV": 2.31}, "ground_state": {"method": "r²SCAN", "program": "dft", "energy_above_hull_meV_per_atom": 46, "magnetic_order": "none"}, "notes_on_the_results": {"notes": ["The bands are r²SCAN's, corrected by a fit to HSE06's own levels at 36 k-points. Near the edges the fit misses a point that is left out of it by about 1 meV, on average.", "The bands have a gap of 2.31 eV, against a gap of 1.47 eV in r²SCAN with spin–orbit coupling.", "Within 0.3 eV of their top, the valence bands have maxima at the zone-boundary point k = (1, 0, 0) (one valley). Here k is in the reciprocal axes of the conventional cell. Valleys with a barrier of under 15 meV between them count as one.", "The values without an axis are for grains of all orientations side by side. It can conduct under 5% as well along a as it does at best, so the coefficient there is of little use."], "on_the_method": {"known_error": "In our only tests with gaps over 1 eV in r²SCAN, on three oxides and TiCoSb, whose gaps reach 2.2 eV, it fell short of all 14 measured coefficients, typically by a third."}}, "run_times": {"this_property": ["r²SCAN+SOC single point with band energies, 4 runs (18 atoms, 32 k-points): from 19 s (bands at 6 k-points) to 82 s (bands at 86 k-points) on 16 vCPUs (AMD EPYC), summing to 3.2 min.", "Gaussian-process model of a hybrid's correction to the bands, 3 runs: 1 to 2 s each on 4 vCPUs (AMD EPYC), summing to 5 s.", "HSE06+SOC single point with band energies, 3 runs (18 atoms, 16 k-points, light settings): from 4.6 min (bands at 9 k-points) to 5.5 min (bands at 12 k-points) on 16 vCPUs (AMD EPYC), summing to 15 min.", "BoltzTraP2, band interpolation and Boltzmann transport (18 atoms, 10 bands, 157 irreducible k-points): 6 s on 4 vCPUs (AMD EPYC).", "BoltzTraP2, band interpolation and search for valleys (18 atoms, 10 bands, 157 irreducible k-points): 3 s on 4 vCPUs (AMD EPYC).", "Together these used 4.8 vCPU-hours."]}}